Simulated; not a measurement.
{"formula": "SrMgZn2Ga", "space_group": "I4mm", "property": "plasma frequency and Fermi velocity", "method": {"name": "r²SCAN", "program": "The DFT code and BoltzTraP2 26.3.1", "known_error": "In our tests on 28 metals, its plasma frequencies missed the measured ones by 13% in the median and were mostly too high, most of all in the magnets Fe and FeSn, at 1.7 and 2.6 times the measured."}, "notes": ["BoltzTraP2 interpolated the bands from 180 irreducible k-points. The sums over the Fermi surface are at 300 K, without spin–orbit coupling. The plasma frequency is Drude's, unscreened. All electrons are taken to have one mean free path λ, which isn't calculated. Correlations that make electrons heavier are left out."], "structure": {"cell": {"a": 4.476, "c": 11.07}, "sites": [["Sr", "2a", 0, 0, 0], ["Mg", "2a", 0, 0, 0.3728], ["Zn", "4b", 0, 0.5, 0.2334], ["Ga", "2a", 0, 0, 0.6208]], "relaxed_in": "r²SCAN", "starting_structure": "a calculated one from the Open Quantum Materials Database"}, "values": {"plasma_frequency_eV": 5.42, "rms_fermi_velocity_1e5_m_per_s": 7.35, "resistivity_times_mean_free_path_1e-16_ohm_m2": 13.1, "lowest_plasma_frequency_eV": 5.38, "highest_plasma_frequency_eV": 5.51, "resistivity_times_mean_free_path_along_best_axis_1e-16_ohm_m2": 12.7, "resistivity_times_mean_free_path_along_worst_axis_1e-16_ohm_m2": 14.0}, "ground_state": {"method": "r²SCAN", "program": "dft", "energy_above_hull_meV_per_atom": 101, "magnetic_order": "none"}, "notes_on_the_results": {"notes": ["The plasma frequency is 5.38 eV in the ab plane and 5.51 along c, with a root mean square of 5.42. On their own k-mesh, these sums have 0.46 states per eV and atom at the Fermi level.", "The resistivity times λ is 12.7 × 10⁻¹⁶ Ω m² in the ab plane and 14.0 along c, with a harmonic mean of 13.1."]}, "run_times": {"this_property": ["r²SCAN single point with band energies, 3 runs (5 atoms, 400 k-points): from 6 s (bands at 89 k-points) to 36 s (bands at 320 k-points) on 4 vCPUs, summing to 64 s.", "BoltzTraP2, band interpolation and Boltzmann transport, 2 runs (5 atoms, 4 bands): 8 s (89 irreducible k-points) and 9 s (180 irreducible k-points) on 4 vCPUs (AMD EPYC).", "Together these used 5.4 vCPU-minutes."]}}